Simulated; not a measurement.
{"material": "amorphous SiO₂/largely crystalline HfO₂ with an oxide layer of 75% Ti and 25% W", "family": "dipole layers between amorphous silica and largely crystalline hafnia", "design": {"dopant": "W", "codopant": "Ti", "share": 75}, "added_cations_1e14_per_cm2": {"Ti": 5.44, "W": 1.81}, "method": "Learned potentials made this structure. NEP89 quenched the two films, and PET-MAD relaxed them, and then, with every mass set to 25 u, melted the middle of the stack at 5000 K, held it at 3200 K for 4.5 ps, cooled it to 1400 K in 9 ps and then to 100 K, and relaxed it. r²SCAN at 500 eV (PAW, Γ point, dipole correction) then relaxed it for up to 12 steps, towards 0.12 eV/Å. Atoms tagged 0 stayed where the potentials put them, and those tagged 2 moved as one body. The undoped stacks' and crystalline oxides' values were calculated beforehand in the DFT code, with the same PAW files. A threshold shift is the vacuum step of a blank, which is the same stack with a layer of HfO₂, less this stack's.", "check_against_measurements": "This method missed its check: for six elements, differences between mean shifts were 0.32 V off, where 0.25 was allowed and predicting no change gives 0.44. That supports a large change's direction, and not its size. The other quantities are unchecked. Measured with Ti alone, in other stacks: about +0.25 V for 1 nm of its oxide (Maeng et al., Applied Physics Letters 96, 082905, 2010). No measured shift was compared for W.", "limits": "There is no silicon channel, gate metal or fixed charge, and the layer was put at the interface by hand. The potentials have no explicit long-range electrostatics. PET-MAD's energies favour large dipoles more than r²SCAN's do, so it probably exaggerates differences between layers. The slab's free faces can set its gap. The melt's height is fixed by an assumed volume for each oxide, which the added thickness mostly repeats.", "note": "This is one small glass. Its step scatters from glass to glass by 0.6 to 1.2 V, depending on the layer, so only the mean of many is a prediction. A state's shares are as the DFT code divides it among the atoms, and another division would give other shares.", "zero_of_the_shifts": "The blank only adds HfO₂ to HfO₂, which should shift nothing, yet its vacuum step lies 0.26 ± 0.05 V from that of the stack with no layer, for an unknown cause. So the zero of these shifts is unsure by about that much, and those from the blank were mostly more negative than the measured ones. This layer's mean shift is negative from the blank and positive from the stack with no layer, so the calculation doesn't show which way it moves a threshold.", "threshold_shift_of_all_cells_V": {"mean": -0.244, "standard_error": 0.078, "cells": 125, "mean_from_the_stack_with_no_layer": 0.011}, "left_out_of_the_mean_because": "the gap was under 0.2 eV", "r2SCAN": {"vacuum_step_hafnia_less_silica_eV": -2.764, "slab_gap_eV": 0.046, "highest_filled_state_shares": {"O": 0.94, "Si": 0.05, "Hf": 0.0, "Ti": 0.01, "W": 0.0}, "lowest_empty_state_shares": {"O": 0.24, "Si": 0.01, "Hf": 0.02, "Ti": 0.56, "W": 0.17}, "threshold_shift_V": 0.909, "largest_force_left_eV_per_angstrom": 0.072, "dopants": {"Ti": {"effective_coordination_number": 4.19, "oxygen_bond_angstrom": 1.851, "share_of_its_oxygens_on_Si": 0.48, "share_of_its_oxygens_on_Hf": 0.35}, "W": {"effective_coordination_number": 4.17, "oxygen_bond_angstrom": 1.807, "share_of_its_oxygens_on_Si": 0.11, "share_of_its_oxygens_on_Hf": 0.44}}, "Si_O_Si_bridges": 38, "oxygens_on_one_Si": 20, "O_O_bonds": 0}, "structure_from_the_learned_potentials": {"cell_angstrom": [10.5, 10.5, 30.0], "elements": "O O O O O O O O O O Si O O Si O Si O Si Si Si O O Si O Si Si O O O O O O O O O Si Si Si Si O O O O Si Si Si Si O O O O O O Si O Si Si Si O Si Si O O O Si O O O O O O O Hf O O Hf O O O Hf Hf O Hf O Hf Hf Hf Hf O Hf O O Hf O O O Hf Hf Hf O O O O O O O O O O O O Hf Hf O Hf Hf O O O Hf O O Hf O O O O O Hf O O O O O O Hf O O Hf O O O O Hf O Ti O O O W O Ti O O O O O O O O O O O Ti Ti Ti O Ti O W", "tags": "00000010100110011001011100111000000101111111001101010010101110101011111111121122221111221121212211222221111222121122121111112121212212212211222211111111111111111111111111", "positions_angstrom": [[5.554, 1.892, 6.467], [6.562, 4.452, 5.958], [10.26, 9.547, 7.904], [0.335, 1.472, 9.023], [4.855, 10.169, 7.831], [3.696, 0.195, 5.49], [9.816, 6.95, 10.502], [0.95, 10.071, 5.577], [3.35, 6.321, 18.92], [6.982, 8.707, 7.932], [5.445, 3.518, 6.761], [4.73, 7.258, 17.088], [9.01, 1.595, 16.234], [2.313, 3.588, 6.394], [0.058, 5.784, 8.17], [6.057, 10.485, 11.399], [0.931, 3.548, 12.853], [0.138, 5.9, 6.555], [1.889, 1.726, 8.626], [9.893, 9.494, 13.894], [4.656, 7.613, 8.736], [1.662, 7.48, 9.503], [1.288, 8.073, 19.45], [7.868, 3.37, 9.701], [2.177, 0.62, 5.951], [10.296, 10.442, 9.233], [5.777, 6.88, 12.558], [4.696, 0.906, 11.689], [0.981, 2.062, 17.381], [8.821, 9.131, 5.874], [3.919, 3.954, 6.303], [5.776, 3.847, 8.351], [0.394, 7.495, 6.205], [2.238, 0.575, 7.559], [6.264, 9.827, 5.691], [10.215, 1.083, 17.187], [7.304, 8.705, 6.319], [3.194, 0.702, 11.029], [0.542, 6.287, 9.629], [6.29, 8.059, 14.88], [8.741, 0.503, 9.575], [6.522, 5.655, 10.379], [3.119, 9.685, 10.45], [1.265, 4.993, 12.215], [7.601, 5.665, 6.401], [6.919, 4.729, 9.155], [8.334, 1.917, 10.321], [3.115, 9.639, 16.472], [7.612, 5.646, 8.023], [6.269, 9.548, 12.7], [9.173, 5.46, 5.954], [6.482, 4.226, 12.475], [2.057, 3.175, 7.942], [10.387, 9.056, 6.361], [0.536, 9.72, 10.415], [5.102, 0.3, 6.347], [5.577, 8.234, 13.41], [5.566, 8.991, 8.697], [1.072, 5.059, 10.588], [1.818, 8.709, 10.548], [6.741, 5.743, 11.973], [7.103, 7.134, 5.864], [8.228, 6.16, 12.399], [1.957, 2.213, 5.528], [9.566, 6.993, 12.108], [1.336, 4.87, 6.044], [6.029, 9.595, 10.129], [10.323, 0.519, 13.49], [2.051, 1.07, 12.08], [0.245, 6.143, 12.889], [2.98, 1.729, 9.814], [6.99, 1.36, 11.2], [3.16, 5.82, 16.869], [4.545, 2.796, 13.722], [8.206, 4.318, 20.723], [1.282, 7.19, 22.977], [4.356, 4.076, 17.372], [8.281, 1.649, 20.866], [8.282, 5.824, 24.453], [10.033, 4.525, 24.082], [4.785, 1.941, 22.98], [4.785, 5.821, 24.449], [9.915, 5.386, 20.369], [4.824, 9.602, 20.606], [8.146, 2.916, 19.214], [8.503, 7.983, 19.1], [6.531, 9.773, 24.079], [6.535, 4.528, 24.08], [9.763, 6.545, 18.803], [6.406, 0.288, 20.363], [6.531, 8.301, 22.687], [9.867, 3.831, 18.826], [1.282, 1.939, 22.981], [1.569, 4.765, 17.41], [1.281, 8.63, 24.502], [8.28, 0.572, 24.456], [4.584, 8.016, 19.213], [9.876, 0.298, 20.427], [10.03, 9.775, 24.08], [3.033, 3.05, 22.696], [10.033, 3.051, 22.694], [8.279, 8.63, 24.499], [4.786, 3.381, 24.506], [1.244, 1.121, 20.628], [8.056, 9.645, 20.23], [2.914, 3.346, 19.41], [4.877, 6.902, 20.888], [4.779, 0.572, 24.452], [10.033, 8.3, 22.69], [3.032, 8.302, 22.69], [9.447, 1.145, 18.662], [8.282, 7.189, 22.975], [3.004, 5.169, 20.497], [6.562, 7.094, 18.881], [4.782, 7.189, 22.975], [3.034, 4.525, 24.082], [2.629, 9.022, 19.655], [1.283, 5.82, 24.45], [7.112, 5.878, 16.325], [6.54, 5.565, 20.368], [8.25, 6.899, 20.867], [1.293, 6.978, 20.685], [2.349, 7.322, 13.609], [5.498, 9.513, 18.154], [8.283, 3.382, 24.506], [6.399, 3.158, 15.788], [10.03, 5.772, 22.494], [4.88, 4.345, 20.589], [8.283, 1.938, 22.982], [3.865, 1.065, 18.554], [1.282, 3.379, 24.51], [3.025, 0.523, 22.495], [8.558, 9.783, 14.773], [3.032, 5.774, 22.496], [10.028, 0.523, 22.497], [3.169, 0.423, 20.337], [4.782, 8.629, 24.503], [6.53, 0.523, 22.496], [4.893, 2.981, 19.022], [1.396, 7.734, 17.872], [1.279, 0.57, 24.454], [6.534, 5.773, 22.492], [6.535, 3.052, 22.693], [3.031, 9.776, 24.08], [3.916, 1.808, 16.104], [4.535, 0.155, 17.0], [9.43, 8.495, 12.684], [6.634, 4.179, 18.794], [4.779, 1.685, 20.87], [4.697, 3.339, 15.564], [3.957, 5.014, 15.167], [7.648, 0.801, 15.251], [9.553, 2.197, 11.354], [1.667, 8.231, 12.041], [2.228, 7.109, 15.609], [1.136, 4.399, 20.497], [2.671, 5.583, 12.717], [0.271, 10.101, 16.878], [7.985, 8.392, 17.175], [6.098, 0.273, 15.953], [10.442, 8.999, 19.67], [7.188, 1.727, 13.73], [0.689, 8.748, 14.58], [5.989, 2.531, 12.724], [1.217, 3.475, 18.527], [1.51, 8.818, 16.364], [4.003, 8.393, 13.612], [0.443, 1.836, 12.441], [6.521, 1.622, 18.858], [6.533, 7.436, 16.597]]}, "structure_after_r2SCAN": {"cell_angstrom": [10.5, 10.5, 30.0], "elements": "O O O O O O O O O O Si O O Si O Si O Si Si Si O O Si O Si Si O O O O O O O O O Si Si Si Si O O O O Si Si Si Si O O O O O O Si O Si Si Si O Si Si O O O Si O O O O O O O Hf O O Hf O O O Hf Hf O Hf O Hf Hf Hf Hf O Hf O O Hf O O O Hf Hf Hf O O O O O O O O O O O O Hf Hf O Hf Hf O O O Hf O O Hf O O O O O Hf O O O O O O Hf O O Hf O O O O Hf O Ti O O O W O Ti O O O O O O O O O O O Ti Ti Ti O Ti O W", "tags": "00000010100110011001011100111000000101111111001101010010101110101011111111121122221111221121212211222221111222121122121111112121212212212211222211111111111111111111111111", "positions_angstrom": [[5.554, 1.892, 6.467], [6.562, 4.452, 5.958], [10.26, 9.547, 7.904], [0.335, 1.472, 9.023], [4.855, 10.169, 7.831], [3.696, 0.195, 5.49], [9.722, 6.906, 10.541], [0.95, 10.071, 5.577], [3.052, 6.298, 19.14], [6.982, 8.707, 7.932], [5.445, 3.518, 6.761], [4.505, 7.346, 17.296], [8.645, 1.422, 16.487], [2.313, 3.588, 6.394], [0.058, 5.784, 8.17], [6.001, 10.473, 11.45], [0.806, 3.541, 12.956], [0.138, 5.9, 6.555], [1.889, 1.726, 8.626], [9.758, 9.459, 13.983], [4.656, 7.613, 8.736], [1.609, 7.45, 9.626], [0.874, 8.03, 19.7], [7.827, 3.33, 9.749], [2.177, 0.62, 5.951], [10.296, 10.442, 9.233], [5.614, 6.767, 12.591], [4.648, 0.94, 11.773], [0.567, 2.089, 17.639], [8.821, 9.131, 5.874], [3.919, 3.954, 6.303], [5.776, 3.847, 8.351], [0.394, 7.495, 6.205], [2.238, 0.575, 7.559], [6.264, 9.827, 5.691], [9.868, 1.018, 17.475], [7.304, 8.705, 6.319], [3.129, 0.699, 11.105], [0.48, 6.266, 9.672], [6.166, 7.946, 14.888], [8.738, 0.502, 9.616], [6.498, 5.579, 10.425], [3.089, 9.656, 10.611], [1.141, 4.986, 12.307], [7.601, 5.665, 6.401], [6.919, 4.729, 9.155], [8.285, 1.884, 10.387], [2.868, 9.6, 16.85], [7.612, 5.646, 8.023], [6.079, 9.453, 12.72], [9.173, 5.46, 5.954], [6.376, 4.143, 12.579], [2.057, 3.175, 7.942], [10.387, 9.056, 6.361], [0.516, 9.718, 10.434], [5.102, 0.3, 6.347], [5.408, 8.129, 13.423], [5.566, 8.991, 8.697], [0.985, 5.047, 10.676], [1.77, 8.69, 10.656], [6.632, 5.655, 12.022], [7.103, 7.134, 5.864], [8.095, 6.148, 12.463], [1.957, 2.213, 5.528], [9.435, 6.973, 12.142], [1.336, 4.87, 6.044], [6.013, 9.694, 10.115], [10.181, 0.483, 13.591], [1.988, 1.091, 12.161], [0.103, 6.136, 12.956], [2.942, 1.686, 9.854], [7.002, 1.31, 11.376], [2.884, 5.804, 17.111], [4.395, 2.79, 13.967], [7.8, 4.23, 21.048], [0.847, 7.056, 23.305], [4.008, 4.026, 17.618], [7.864, 1.569, 21.166], [7.847, 5.69, 24.781], [9.597, 4.391, 24.41], [4.349, 1.807, 23.308], [4.349, 5.687, 24.777], [9.497, 5.322, 20.669], [4.363, 9.492, 21.035], [7.746, 2.854, 19.532], [8.041, 7.916, 19.448], [6.095, 9.64, 24.407], [6.1, 4.394, 24.408], [9.354, 6.526, 19.13], [5.938, 0.18, 20.586], [6.096, 8.167, 23.015], [9.449, 3.812, 19.111], [0.846, 1.805, 23.309], [1.237, 4.793, 17.602], [0.846, 8.496, 24.83], [7.845, 0.438, 24.784], [4.252, 7.977, 19.57], [9.451, 0.229, 20.738], [9.595, 9.641, 24.408], [2.598, 2.917, 23.023], [9.597, 2.917, 23.022], [7.844, 8.497, 24.827], [4.35, 3.247, 24.834], [0.824, 1.04, 21.006], [7.643, 9.577, 20.573], [2.494, 3.373, 19.632], [4.364, 6.779, 21.226], [4.344, 0.438, 24.78], [9.597, 8.167, 23.018], [2.597, 8.168, 23.018], [9.092, 1.082, 18.95], [7.846, 7.055, 23.302], [2.618, 5.178, 20.762], [6.136, 7.034, 19.342], [4.346, 7.056, 23.303], [2.598, 4.391, 24.41], [2.216, 8.97, 19.925], [0.848, 5.686, 24.778], [6.813, 5.891, 16.588], [6.116, 5.463, 20.705], [7.862, 6.8, 21.21], [0.918, 6.928, 20.942], [2.138, 7.323, 13.774], [5.234, 9.59, 18.729], [7.848, 3.248, 24.834], [6.194, 3.333, 16.027], [9.594, 5.638, 22.822], [4.442, 4.258, 20.894], [7.847, 1.804, 23.31], [3.456, 1.01, 18.892], [0.846, 3.245, 24.837], [2.59, 0.389, 22.823], [8.416, 9.648, 14.893], [2.597, 5.64, 22.823], [9.593, 0.389, 22.824], [2.74, 0.33, 20.663], [4.347, 8.495, 24.831], [6.094, 0.389, 22.823], [4.461, 2.932, 19.298], [1.019, 7.697, 18.114], [0.844, 0.437, 24.782], [6.099, 5.639, 22.82], [6.1, 2.918, 23.02], [2.596, 9.642, 24.408], [3.902, 1.733, 16.429], [4.293, 0.124, 17.362], [9.333, 8.475, 12.746], [6.228, 4.126, 19.128], [4.36, 1.59, 21.182], [4.506, 3.353, 15.791], [3.769, 5.032, 15.426], [7.392, 0.545, 15.459], [9.521, 2.166, 11.414], [1.573, 8.245, 12.163], [2.032, 7.121, 15.831], [0.742, 4.381, 20.761], [2.514, 5.588, 12.898], [0.019, 10.078, 17.144], [7.567, 8.373, 17.5], [5.899, -0.039, 16.289], [10.032, 8.95, 19.952], [6.884, 1.583, 14.017], [0.529, 8.738, 14.749], [5.813, 2.464, 12.914], [0.816, 3.531, 18.742], [1.255, 8.779, 16.611], [3.857, 8.285, 13.76], [0.357, 1.814, 12.546], [6.111, 1.59, 19.132], [6.234, 7.472, 16.654]]}, "run_times": ["melt and quench of 2 cells with the learned potential PET-MAD, 64 runs (170 atoms): 3,708 to 6,446 s each on 4 vCPUs (AMD EPYC).", "r²SCAN relaxation, 128 runs (170 atoms): 111 to 1,023 s each on 16 vCPUs (AMD EPYC, Intel Xeon).", "HSE06 single point, 4 runs (170 atoms): 633 to 946 s each on 16 vCPUs (AMD EPYC, Intel Xeon)."]}